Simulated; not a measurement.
{"step": "TiCl4* → TiCl3* + Cl*", "face": "γ-TiAl(110)", "about": "Part of a network of reactions for the thermal atomic layer deposition of TiAl on itself. The slab was cut from the crystal at rev-vdW-DF2's lattice (a = 2.808, c = 4.064 Å), and is 8.4 Å thick, with its lowest 57% of atoms held and Al outermost. Its indices are those of the usual four-atom cell, whose a is √2 times that one. In rev-vdW-DF2 it had the lowest surface energy, by only 1 to 3%, of 8 endings of 5 low-index faces that aren't polar, each in its smallest cell, at chemical potentials midway between those of the film's equilibria with its two neighbouring solids. In rev-vdW-DF2's tests of this slab with Cl, CO and an adatom, a finer k-mesh than the energies' moved an energy of adsorption by up to 0.02 eV (1.3%), a wider cell (where the site was the same) by 0.02 eV (1.4%), and more held layers by 0.09 eV (6.0%), where the percentages are of those energies' mean size. The film is taken to be this form of the crystal, though it may grow in another, or be amorphous. The clean slab has no moment in rev-vdW-DF2, but r²SCAN+rVV10 has a magnetic state that is 5 meV an atom lower, which isn't used.", "method": "Plane-wave PAW DFT in our DFT code. rev-vdW-DF2 made the structures and vibrations, from starts that learned potentials proposed, and r²SCAN+rVV10, optB88-vdW and RPBE are single points on those structures. optB88-vdW is close kin to rev-vdW-DF2, so their agreement shows little, and RPBE has no dispersion, so it binds large fragments too weakly. A star marks what is adsorbed. Each fragment is alone in its cell on a clean face, where a film that grows is crowded and rough. Energies are electronic, with no zero-point energy unless they say so. The slab is Al48Ti36, with its lowest 48 atoms held, in a cell of 1.37 nm² by 25 Å, with a dipole correction. Its k-mesh is 2×2 shifted for structures and 3×3 for energies, which are extrapolated from a Gaussian smearing of 0.2 eV. Each energy had a search for lower electronic states. rev-vdW-DF2's also tested for a magnet, and the other methods have spin only where it found one. Wavenumbers are with the slab held still, so by the reduced mass the stretch of a bond to one of its atoms is too low, by up to about half where that atom is much the lighter. Reactants and products are each at their lowest found, and apart, from runs that aren't among those timed here. For a metal complex that any cycle doses, a whole silane, H2, O2, O3 and N2O, that is only among the forms in which it lands from the gas. Free molecules and solids were relaxed in rev-vdW-DF2 too, in cells and meshes of their own, and each method has one cutoff for them and the slab. Atoms count as bonded within 1.22 times the sum of their covalent radii plus 0.1 Å, and hollows of different stacking aren't told apart.", "search": "The learned potential PET-MAD began 18 scans and 40 guesses with the bonds half made, and refined the lowest, which it also tried at 24 other places. Another learned potential climbed from 32 copies of the lowest tops. DFT tried 3 of the lowest paths, and a lower one may exist. Moves between sites and conformers are taken to be faster than the step. One calculator jumped between all these structures, which is the likely cause of any warning on its trajectory's energy.", "known_errors": ["Against 15 barriers of small molecules on Ru, Rh, Ir and NiAl, derived from measurements (three are those of functionals that match molecular beams, one of them RPBE), the mean absolute error was 0.41 eV (46% of the mean size) in rev-vdW-DF2, 0.50 (55%) in r²SCAN+rVV10, 0.35 (39%) in optB88-vdW and 0.16 (18%) in RPBE. On average rev-vdW-DF2 put the 7 from the gas 0.56 eV (77%) too low, the 5 splittings on the surface 0.29 eV (31%) too low and the 3 recombinations 0.28 eV (22%) too high. In rev-vdW-DF2, 29 differences between them of over 0.2 eV (0.87 on average) were 58% off, and 86% had the right sign. So rev-vdW-DF2 missed our pass mark (0.2 eV and 25%, with differences under 50% off and 85% right in sign). RPBE met it. Trends between faces are barely tested. No measured case had a halogen, a precursor or a large ligand, or was on Mo or a silicide.", "In all 26 whole reactions that were checked against tabulated enthalpies (of metal halides, carbonyls and RuO₄), all four methods put the way from the gaseous precursor to the film too far uphill, by a mean 1.6 to 1.9 eV a molecule (47% to 57% of the mean size). Their spread doesn't show this error, and how it's shared among the steps is unknown.", "A random 162 steps were searched again on PET-MAD alone, about three times as hard and from another seed. In rev-vdW-DF2 its top was over 0.1 eV lower (about 14% of a typical barrier) in 24, and that much higher in 11. Only 10 of the lower ones were converged saddles that lead to the products, and those were at most 0.5 eV lower.", "As a test of the program alone, VASP made r²SCAN+rVV10 single points on the same structures for 1099 steps of smaller fragments without spin. Its barriers differed from our DFT code's by a mean 0.004 eV (0.6% of their mean size), and by at most 0.03."], "outcome": "The top is a saddle that was converged on DFT's forces, with a negative curvature along its mode. DFT relaxations from its two sides gave the structures before and after it. Those could stop at 0.05 eV/Å, so either may be a shelf and no true minimum.", "top_above_the_reactants_eV": {"rev-vdW-DF2": 0.58, "r²SCAN+rVV10": 0.66, "optB88-vdW": 0.57, "RPBE": 0.47, "range": "0.19 eV, 33% of their mean size (0.09 eV without RPBE)"}, "top_above_the_free_molecule_eV": {"rev-vdW-DF2": -1.87, "r²SCAN+rVV10": -1.97, "optB88-vdW": -1.93, "RPBE": -0.81, "range": "1.16 eV, 71% of their mean size (0.10 eV without RPBE)", "signs": "agree"}, "reaction_energy_eV": {"rev-vdW-DF2": 0.47, "r²SCAN+rVV10": 0.56, "optB88-vdW": 0.48, "RPBE": 0.31, "range": "0.25 eV, 55% of their mean size (0.09 eV without RPBE)", "signs": "agree"}, "rates": {"about": "By transition-state theory, at kT/h over the highest in free energy of the top and the two sides, with no tunnelling, diffusion or count of equivalent paths. Where two fragments meet, a constant is per site, and is to be multiplied by both coverages. The adsorbate's atoms vibrate harmonically on a rigid slab, with imaginary modes and those under 50 cm⁻¹ raised to that, which understates the entropy of what is loosely bound.", "°C": [200, 300, 400], "forward": {"rev-vdW-DF2_zero_point_change_to_the_top_eV": -0.02, "rev-vdW-DF2_prefactor_over_the_top_at_300_°C_per_s": "2.0e+13", "log10_rate_constant_per_s": {"rev-vdW-DF2": [7.4, 8.4, 9.2], "r²SCAN+rVV10": [6.4, 7.7, 8.5], "optB88-vdW": [7.4, 8.5, 9.2], "RPBE": [8.5, 9.4, 10.0], "range": [2.1, 1.7, 1.5], "range_without_RPBE": [1.0, 0.8, 0.7]}}, "backward": {"rev-vdW-DF2_zero_point_change_to_the_top_eV": 0.0, "rev-vdW-DF2_prefactor_over_the_top_at_300_°C_per_s": "2.2e+12", "log10_rate_constant_per_s": {"rev-vdW-DF2": [11.3, 11.5, 11.6], "r²SCAN+rVV10": [11.3, 11.5, 11.6], "optB88-vdW": [11.4, 11.6, 11.7], "RPBE": [10.7, 11.0, 11.2], "range": [0.7, 0.6, 0.5], "range_without_RPBE": [0.1, 0.1, 0.1]}}, "from_the_gas": {"about": "Of an ideal gas that is trapped at every collision, and then either leaves or takes this step, on 15 sites a nm².", "collisions_per_site_and_s_at_10_Pa": [5900.0, 5300.0, 4900.0], "log10_chance_per_collision": {"rev-vdW-DF2": [0.0, 0.0, 0.0], "r²SCAN+rVV10": [0.0, 0.0, 0.0], "optB88-vdW": [0.0, 0.0, 0.0], "RPBE": [0.0, 0.0, 0.0], "range": [0.0, 0.0, 0.0], "range_without_RPBE": [0.0, 0.0, 0.0]}}}, "in_rev-vdW-DF2": {"apart": {"TiCl4*": "Ti to 4 Al and 1 Ti; Cl to 1 Al (×4)", "TiCl3*": "Ti to 4 Al and 1 Ti; Cl to 1 Al (×3)", "Cl*": "Cl to 2 Al"}, "along_the_path": {"before": {"eV_against_the_top_on_the_structures_mesh": -0.57, "parting_Ti1–Cl5_Å": 2.44, "bonded": "Ti to 4 Al and 1 Ti; Cl to 1 Al (×4)"}, "top": {"eV_against_the_top_on_the_structures_mesh": 0.0, "parting_Ti1–Cl5_Å": 4.13, "bonded": "Ti to 4 Al and 1 Ti; Cl to 1 Al (×4)"}, "after": {"eV_against_the_top_on_the_structures_mesh": -0.05, "parting_Ti1–Cl5_Å": 4.86, "bonded": "Ti to 4 Al and 1 Ti; Cl to 1 Al (×4)"}}, "at_the_top": {"bonds_to_the_slab_Å": {"Ti1–Ti(s)": [2.68], "Ti1–Al(s)": [2.84, 2.89, 2.94, 3.04], "Cl2–Al(s)": [2.38], "Cl3–Al(s)": [2.46], "Cl4–Al(s)": [2.41], "Cl5–Al(s)": [2.23]}, "own_bonds_Å": {"Ti1–Cl2": 2.4, "Ti1–Cl3": 2.34, "Ti1–Cl4": 2.38}, "bader_charge_e": -1.87, "bader_charges_e": {"Ti1": 1.16, "Cl2": -0.74, "Cl3": -0.72, "Cl4": -0.75, "Cl5": -0.82}, "work_function_eV": {"clean": 4.29, "with_it": 4.81}, "d_band_centre_of_the_bonded_atoms_when_clean_eV": 1.13, "largest_move_of_a_slab_atom_Å": 0.17, "wavenumbers_cm-1": "43i 49 57 67 83 96 128 140 154 162 183 257 287 297 347", "structure_Å": "Ti1 0.00 0.00 1.49; Cl2 -1.52 1.61 2.41; Cl3 -1.25 -1.76 2.40; Cl4 1.91 1.02 2.48; Cl5 2.20 -3.41 2.23; Ti(s) 0.04 -0.04 -1.19; Al(s) 2.20 -1.43 -0.04; Al(s) -2.03 -1.49 0.08; Al(s) 2.22 1.34 0.10; Al(s) -2.06 1.37 0.10; Al(s) 2.13 -4.27 0.17"}}, "doubts": ["Some of these results are doubtful; see the notes after them."], "notes_on_the_results": {"doubts": ["TiCl3* has a moment, but r²SCAN+rVV10 would make the whole slab a magnet. So that method ran without spin, and its energy includes rev-vdW-DF2's change with spin, of -0.01 eV.", "TiCl3* has a moment in RPBE that differs from rev-vdW-DF2's by over 2 μB, so that energy may include the slab's own magnetism."]}, "run_times": ["a search for a fragment's poses with the learned potential PET-MAD (89 atoms): 2,151 s on 16 vCPUs (Intel Xeon).", "a search for a step's saddles with the learned potential PET-MAD (89 atoms): 1,074 s on 16 vCPUs (Intel Xeon).", "rev-vdW-DF2 search for a saddle and its ends in our DFT code, with the learned potential PET-MAD choosing the steps, 2 runs (89 atoms): 631 to 1,744 s each on 16 vCPUs (AMD EPYC, Intel Xeon).", "rev-vdW-DF2 relaxation of a slab in our DFT code (84 atoms): 24 s on 16 vCPUs (AMD EPYC).", "rev-vdW-DF2 single point on a slab in our DFT code, with a search for lower electronic states, 3 runs (84 to 89 atoms): 22 to 476 s each on 16 vCPUs (AMD EPYC, Intel Xeon).", "r²SCAN+rVV10 single point on a slab in our DFT code, with a search for lower electronic states, 2 runs (84 to 89 atoms): 85 to 342 s each on 16 vCPUs (AMD EPYC, Intel Xeon).", "optB88-vdW single point on a slab in our DFT code, with a search for lower electronic states, 2 runs (84 to 89 atoms): 35 to 42 s each on 16 vCPUs (AMD EPYC).", "RPBE single point on a slab in our DFT code, with a search for lower electronic states, 2 runs (84 to 89 atoms): 26 to 38 s each on 16 vCPUs (AMD EPYC).", "searches for saddles and their ends with a learned potential, and not DFT (89 atoms): 7 s on one shared H100.", "rev-vdW-DF2 force constants of an adsorbate by finite differences in our DFT code (89 atoms): 422 s on 16 vCPUs (AMD EPYC)."]}